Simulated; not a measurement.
{"formula": "Tl2RaBr8", "space_group": "C2/m", "property": "relaxed structure and formation energy", "method": {"name": "r²SCAN+rVV10", "program": "dft", "known_error": "On crystals of molecules or chains in our tests, it missed measured formation enthalpies by 0.07 eV per atom and volumes by 3% on average."}, "notes": ["A learned potential took the relaxation's first steps, and DFT finished it. No distortion of lower symmetry was looked for, except any that an order of spins or orbitals brings, so the crystal may be unstable against one.", "The values with spin–orbit coupling rest on a further run, with no atom moved. All the others leave it out.", "The hull is built from a list of measured and predicted phases of these elements, in the same method. Most of those were relaxed by a learned potential and then loosely by DFT, which in a few left the potential's cell as it was.", "Without spin–orbit coupling, which lowers free atoms of Tl, Pb, Bi and Po, the cohesive energy is too high.", "A label such as Br1 counts that element's sites, in the structure's order.", "Our list of phases has no other structure of this formula, so none was compared.", "Nearly all the compounds of Ra from which the hull is built are copies of like elements' compounds, so a missing competing phase is likelier than usual.", "Radium has no stable isotope, so this crystal is radioactive.", "The gap of a halide in r²SCAN+rVV10 is typically 25 to 35% too narrow, by our tests."], "values": {"formation_energy_eV_per_atom": -1.047, "energy_above_hull_meV_per_atom": 57, "cohesive_energy_eV_per_atom": 2.7, "band_gap_eV": 1.74, "gap_is_direct": false, "least_direct_gap_eV": 1.76, "density_g_per_cm3": 5.14, "volume_Å3_per_atom": 37.41, "magnetic_order": "none", "formation_energy_with_spin_orbit_eV_per_atom": -1.038, "band_gap_with_spin_orbit_eV": 1.68, "least_direct_gap_with_spin_orbit_eV": 1.68, "dimensions_of_bonding": 1, "is_polar": false, "nearest_neighbours_Å": {"Tl–Br": 2.57, "Ra–Br": 3.3}, "neighbours": {"Tl": "4 Br (1 at 2.57, 2 at 2.60 and 1 at 2.64 Å) [TlBr₄ tetrahedron, angles 96 to 121°]", "Ra": "10 Br (2 at 3.30, 4 at 3.41 and 4 at 4.09 Å)", "Br1": "1 Tl at 2.64 Å and 1 Ra at 3.30 Å", "Br2": "1 Tl at 2.57 Å and 2 Ra at 4.09 Å", "Br3": "1 Tl at 2.60 Å and 1 Ra at 3.41 Å"}, "lowest_mixture_of_other_formulas": [{"formula": "TlBr3", "space_group": "C2/m", "share_of_atoms": 0.727, "formation_energy_eV_per_atom": -0.577, "structure_is_by_analogy": true}, {"formula": "RaBr2", "space_group": "Pnma", "share_of_atoms": 0.273, "formation_energy_eV_per_atom": -2.511, "structure_is_by_analogy": true}], "energy_above_that_mixture_meV_per_atom": 57}, "structure": {"cell": {"a": 14.73, "b": 7.416, "c": 7.94, "beta": 108.41}, "sites": [["Tl", "4i", 0.2195, 0, 0.7064], ["Ra", "2a", 0, 0, 0], ["Br", "4i", 0.1886, 0, 0.3604], ["Br", "4i", 0.4032, 0, 0.8074], ["Br", "8j", 0.1242, 0.2597, 0.7928]], "relaxed_in": "r²SCAN+rVV10", "before_relaxation": {"source": "a guess, made by putting other elements into another crystal's structure, with its cell estimated from like compounds, by learned potentials and a fit to DFT's volumes", "space_group": "C2/m", "cell": {"a": 15.213, "b": 7.74, "c": 7.783, "beta": 105.95}, "sites": [["Tl", "4i", 0.2174, 0, 0.7029], ["Ra", "2a", 0, 0, 0], ["Br", "4i", 0.1822, 0, 0.3463], ["Br", "4i", 0.3939, 0, 0.7945], ["Br", "8j", 0.1217, 0.2541, 0.7845]]}}, "notes_on_the_results": {"notes": ["Through its 4 Br, Tl shares an edge with 1 Ra, and corners with 3 Ra. Through its 10 Br, Ra shares edges with 2 Tl and 2 Ra, and corners with 6 Tl.", "The strongest bonds, judged by their lengths, form chains, and the shortest contact between those is Br–Br at 3.46 Å.", "The formation energy is relative to hcp Tl, bcc Ra and solid Br₂.", "The relaxed crystal is itself among the listed phases, one built by analogy with a form of Tl₂BaBr₈.", "No moments survive from a start with parallel spins.", "The band gap is indirect, from a point near k = (0.52, 0, 0.14) to Γ. At their nearest, the two edges' k-points lie 0.30 Å⁻¹ apart. The least direct gap lies at Γ. Here k is in the reciprocal axes of the conventional cell."]}, "run_times": {"relaxation_and_ground_state": ["The learned potential PET-MAD, first guess at the structure, which DFT may not use (11 atoms): 11 s on 4 vCPUs (AMD EPYC).", "r²SCAN+rVV10 single point, 2 runs (11 atoms, 3×3×3 k-mesh): 54 s and 2.3 min (spin-polarised) on 4 vCPUs (Intel Xeon).", "r²SCAN+rVV10 relaxation, 2 runs (11 atoms): 45 s (96 k-points, 2 steps) and 2.7 min (3×3×3 k-mesh, 12 steps) on 16 vCPUs (Intel Xeon).", "r²SCAN+rVV10 single point with band energies, 2 runs (11 atoms, 3×3×3 k-mesh): 16 s (bands at 26 k-points) and 20 s (bands at 79 k-points) on 16 vCPUs (Intel Xeon).", "r²SCAN+rVV10 single point with band energies (11 atoms, 3×3×3 k-mesh, bands at 11 k-points): 54 s on 4 vCPUs (Intel Xeon).", "r²SCAN+rVV10+SOC single point with band energies (11 atoms, 3×3×3 k-mesh, bands at 11 k-points): 57 s on 16 vCPUs (Intel Xeon).", "Together these used 97 vCPU-minutes."]}}